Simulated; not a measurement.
{"series": "Wet etching of Si(NH₂)₃–N(CH₃)₂, with 3 further water molecules", "what_changes": "the etchant", "about": "These values are gathered from the members' own records, and the series may have further members that aren't given here. A pair of members is compared in the methods that have both. The methods disagree on it if two put it in opposite orders, each by more than any stated margin, and it's otherwise too close to tell if one is within that margin. Signs are counted likewise. A percentage is null where the mean size is within the margin. Agreement between methods doesn't show that they're right.", "quantities": [{"quantity": "the free-energy barrier at 25 °C, in kJ/mol, as the largest rise from the separate reactants, their complex or an intermediate", "methods_and_checks": ["Each cluster is a free molecule, whose name gives the bond that breaks after a dash, or as atoms 1 and 2 of its SMILES, and one step's rate isn't a film's etch rate. The functionals' values are def2-TZVPD single points by PySCF 2.15.1, in SMD water unless another continuum is named, on B3LYP-D4's structures, which a learned potential proposed, and with B3LYP-D4's vibrations. Any CCSD(T) is Psi4 1.11's DLPNO, with MP2's correction to the basis limit and ωB97M-V's solvation. The separate reactants are the cluster alone, and the etchant with its waters, each at 1 mol/L but for water, which is pure. Every method's barrier is along the path whose top is the lowest found by ωB97M-V, though it may start from a minimum beside that path, and every method's highest free energy is on that same path, which needn't be the lowest by the other methods. These calculations missed their check against measurements. ωB97M-V's barriers are 13 kJ/mol (17%) off on average for molecules in water, and order 49 of 53 clearly different pairs rightly, but its differences are about as far off as the measured ones are large. Against films' etch rates it's 27 kJ/mol (30%) off for Si, Ge and their compounds, and 44 (54%) too low for metals' oxides. It orders only 24 of 35 clear pairs of films rightly, and wrongly makes nitride faster than silica in dilute HF, and Ge slower than Si in H₂O₂.", {"for": ["OH⁻", "H₃O⁺ (hydrolysis)", "water, helped by H₃PO₄"], "about": "Water's own path also runs in such a bath, so a barrier above water's doesn't mean that this etchant slows the step."}, {"for": ["HF with H₃O⁺"], "about": "The etchant's parts start together, and the cost of bringing them together from a dilute bath is left out."}]}, {"quantity": "the path's highest free energy above the separate reactants at 25 °C, in kJ/mol", "methods_and_checks": ["Each cluster is a free molecule, whose name gives the bond that breaks after a dash, or as atoms 1 and 2 of its SMILES, and one step's rate isn't a film's etch rate. The functionals' values are def2-TZVPD single points by PySCF 2.15.1, in SMD water unless another continuum is named, on B3LYP-D4's structures, which a learned potential proposed, and with B3LYP-D4's vibrations. Any CCSD(T) is Psi4 1.11's DLPNO, with MP2's correction to the basis limit and ωB97M-V's solvation. The separate reactants are the cluster alone, and the etchant with its waters, each at 1 mol/L but for water, which is pure. Every method's barrier is along the path whose top is the lowest found by ωB97M-V, though it may start from a minimum beside that path, and every method's highest free energy is on that same path, which needn't be the lowest by the other methods. These calculations missed their check against measurements. ωB97M-V's barriers are 13 kJ/mol (17%) off on average for molecules in water, and order 49 of 53 clearly different pairs rightly, but its differences are about as far off as the measured ones are large. Against films' etch rates it's 27 kJ/mol (30%) off for Si, Ge and their compounds, and 44 (54%) too low for metals' oxides. It orders only 24 of 35 clear pairs of films rightly, and wrongly makes nitride faster than silica in dilute HF, and Ge slower than Si in H₂O₂.", {"for": ["OH⁻", "H₃O⁺ (hydrolysis)", "water, helped by H₃PO₄"], "about": "Water's own path also runs in such a bath, so a barrier above water's doesn't mean that this etchant slows the step."}, {"for": ["HF with H₃O⁺"], "about": "The etchant's parts start together, and the cost of bringing them together from a dilute bath is left out."}], "members": [{"member": "water", "ωB97M-V": 52.5, "PBE0-D3(BJ)": 55.2, "r²SCAN-D4": 44.5, "LC-ωPBE-D3(BJ)": 50.9, "ωB97M-V in C-PCM": 65.8}, {"member": "OH⁻", "ωB97M-V": 67.1, "PBE0-D3(BJ)": 69.9, "r²SCAN-D4": 58.9, "LC-ωPBE-D3(BJ)": 71.8, "ωB97M-V in C-PCM": 76.0}, {"member": "H₃O⁺ (hydrolysis)", "ωB97M-V": -9.2, "PBE0-D3(BJ)": -14.1, "r²SCAN-D4": -17.7, "LC-ωPBE-D3(BJ)": -14.5}, {"member": "HF", "ωB97M-V": -8.0, "PBE0-D3(BJ)": -0.6, "r²SCAN-D4": -8.6, "LC-ωPBE-D3(BJ)": -9.1, "ωB97M-V in C-PCM": 8.8}, {"member": "F⁻", "ωB97M-V": 70.9, "PBE0-D3(BJ)": 74.3, "r²SCAN-D4": 64.7, "LC-ωPBE-D3(BJ)": 77.1, "ωB97M-V in C-PCM": 76.8}, {"member": "HF₂⁻", "ωB97M-V": 30.7, "PBE0-D3(BJ)": 37.5, "r²SCAN-D4": 22.9, "LC-ωPBE-D3(BJ)": 34.5, "ωB97M-V in C-PCM": 45.8}, {"member": "HF with H₃O⁺", "ωB97M-V": -51.8, "PBE0-D3(BJ)": -44.2, "r²SCAN-D4": -49.4, "LC-ωPBE-D3(BJ)": -51.8, "ωB97M-V in C-PCM": -52.1}, {"member": "H₃PO₄", "ωB97M-V": -4.8, "PBE0-D3(BJ)": -7.8, "r²SCAN-D4": -12.4, "LC-ωPBE-D3(BJ)": -8.9, "ωB97M-V in C-PCM": 11.2}, {"member": "water, helped by H₃PO₄", "ωB97M-V": -10.0, "PBE0-D3(BJ)": -13.7, "r²SCAN-D4": -13.8, "LC-ωPBE-D3(BJ)": -17.8, "ωB97M-V in C-PCM": 13.9}]}, {"quantity": "the free energy of the whole reaction with the neutral reagent, between separate molecules with no explicit water at 25 °C, in kJ/mol", "methods_and_checks": ["Each cluster is a free molecule, whose name gives the bond that breaks after a dash, or as atoms 1 and 2 of its SMILES, and one step's rate isn't a film's etch rate. The functionals' values are def2-TZVPD single points by PySCF 2.15.1, in SMD water unless another continuum is named, on B3LYP-D4's structures, which a learned potential proposed, and with B3LYP-D4's vibrations. Any CCSD(T) is Psi4 1.11's DLPNO, with MP2's correction to the basis limit and ωB97M-V's solvation. The separate reactants are the cluster alone, and the etchant with its waters, each at 1 mol/L but for water, which is pure.", "Against eight measured equilibria, ωB97M-V's net reactions are 28 kJ/mol (109%) too favourable for the four in which HF replaces a borate's OH, and 6 (47%) off on average for the rest.", {"for": ["HF"], "about": "Against the NBS tables (Wagman et al., J. Phys. Chem. Ref. Data 11, Suppl. 2, 1982), ωB97M-V in SMD hydrates a lone HF 14 kJ/mol (43%) too weakly, and a water 4 kJ/mol (16%) too strongly, which by itself makes the side with HF too high."}], "members": [{"member": "water", "ωB97M-V": -68.4, "PBE0-D3(BJ)": -65.8, "r²SCAN-D4": -71.7, "LC-ωPBE-D3(BJ)": -64.7, "CCSD(T)": -67.2, "ωB97M-V in C-PCM": -61.1}, {"member": "HF", "ωB97M-V": -114.5, "PBE0-D3(BJ)": -110.3, "r²SCAN-D4": -118.9, "LC-ωPBE-D3(BJ)": -110.7, "CCSD(T)": -112.0, "ωB97M-V in C-PCM": -104.2}, {"member": "H₃PO₄", "note": "The form of N[Si](N)(N)OP(=O)(O)O that is used has NH₃(Si) and O(P) in place of the named form's NH₂(Si) and OH(P), since none was found that is clearly lower by ωB97M-V.", "ωB97M-V": -103.0, "PBE0-D3(BJ)": -105.6, "r²SCAN-D4": -109.5, "LC-ωPBE-D3(BJ)": -107.4, "CCSD(T)": -102.0, "ωB97M-V in C-PCM": -82.5}], "agreement": {"margin": 4.0, "all methods": {"on_each_member's_sign": {"agree": 3, "disagree": 0}, "on_each_pair's_order": {"agree": 2, "disagree": 0, "too_close_to_tell": 1}}, "PBE0-D3(BJ) against ωB97M-V": {"on_each_member's_sign": {"agree": 3, "disagree": 0}, "on_each_pair's_order": {"agree": 3, "disagree": 0}, "mean_difference": 1.4, "mean_absolute_difference_as_percent_of_the_mean_size": 3.3, "mean_absolute_difference_in_changes_between_members_as_percent_of_their_mean_size": 14.8}, "r²SCAN-D4 against ωB97M-V": {"on_each_member's_sign": {"agree": 3, "disagree": 0}, "on_each_pair's_order": {"agree": 3, "disagree": 0}, "mean_difference": -4.73, "mean_absolute_difference_as_percent_of_the_mean_size": 5.0, "mean_absolute_difference_in_changes_between_members_as_percent_of_their_mean_size": 6.9}, "LC-ωPBE-D3(BJ) against ωB97M-V": {"on_each_member's_sign": {"agree": 3, "disagree": 0}, "on_each_pair's_order": {"agree": 2, "disagree": 0, "too_close_to_tell": 1}, "mean_difference": 1.03, "mean_absolute_difference_as_percent_of_the_mean_size": 4.2, "mean_absolute_difference_in_changes_between_members_as_percent_of_their_mean_size": 17.8}, "CCSD(T) against ωB97M-V": {"on_each_member's_sign": {"agree": 3, "disagree": 0}, "on_each_pair's_order": {"agree": 3, "disagree": 0}, "mean_difference": 1.57, "mean_absolute_difference_as_percent_of_the_mean_size": 1.6, "mean_absolute_difference_in_changes_between_members_as_percent_of_their_mean_size": 3.3}, "ωB97M-V in C-PCM against ωB97M-V": {"on_each_member's_sign": {"agree": 3, "disagree": 0}, "on_each_pair's_order": {"agree": 3, "disagree": 0}, "mean_difference": 12.7, "mean_absolute_difference_as_percent_of_the_mean_size": 13.3, "mean_absolute_difference_in_changes_between_members_as_percent_of_their_mean_size": 28.6}}}]}